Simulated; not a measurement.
{"formula": "ZnS", "space_group": "F-43m", "property": "an error bar on a formation energy", "method": {"name": "BEEF-vdW's ensemble, starting from the crystal as relaxed in r²SCAN", "program": "VASP 6.6.1", "settings": {"compare": "elements"}, "run_in": "BEEF-vdW", "as_run": ["Energies in BEEF-vdW, by VASP. Each spread is one standard deviation over its ensemble of functionals, with the structures and densities held.", "The crystal was relaxed again in BEEF-vdW, and its volume grew by 4.5%."], "by_quantity": ["formation energy: BEEF-vdW, with its ensemble's spread"], "in_general": "The crystal, its elements and competing phases are relaxed in BEEF-vdW, a trained functional with an ensemble of variants (Wellendorff et al., 2012). Of our 124 nonmagnetic compounds, 65% had a measured enthalpy within one spread. BEEF-vdW's formation enthalpies were 0.18 eV per atom too shallow for insulators, 0.12 for carbides, nitrides and borides, and about right for intermetallics. The spread misses errors that all variants share, as in NiO. VASP gives the energies, their parts, forces and stresses, and ASE makes the ensemble's members from the parts. Our own scripts step the structures to their minima, take differences between phases, and work out the members' spread and shares."}, "notes": ["Energies in BEEF-vdW, by VASP. Each spread is one standard deviation over its ensemble of functionals, with the structures and densities held.", "It wasn't set against any competing phase."], "structure": {"cell": {"a": 5.39}, "sites": [["Zn", "4a", 0, 0, 0], ["S", "4c", 0.25, 0.25, 0.25]], "relaxed_in": "r²SCAN", "starting_structure": "a measured one from the Crystallography Open Database"}, "values": {"formation_energy_in_BEEF-vdW_in_eV_per_atom": -0.845, "spread_of_the_formation_energy_over_BEEF-vdW's_ensemble_in_eV_per_atom": 0.098}, "notes_on_the_results": {"notes": ["The crystal was relaxed again in BEEF-vdW, and its volume grew by 4.5%.", "Formation energy: −0.845 eV per atom, with a spread of 0.098, from hcp Zn (space group P6_3/mmc) and orthorhombic S₈ (space group Fddd)."], "on_the_method": {"uncertainty_of_the_calculation": {"formation energy": "0.1 eV per atom"}}}, "run_times": {"this_calculation": ["VASP, BEEF-vdW single point, 2 runs (2 atoms): 5 s (5×5×5 k-mesh, light settings) and 15 s (8×8×8 k-mesh) on 16 vCPUs (AMD EPYC).", "The learned potential PET-OMat, finite-difference Hessian to precondition DFT's relaxation (2 atoms): 7 s on 4 vCPUs (Intel Xeon).", "VASP, BEEF-vdW relaxation (2 atoms, 5×5×5 k-mesh, 3 steps): 17 s on 16 vCPUs (AMD EPYC).", "VASP, BEEF-vdW single point with its error ensemble, 2 runs (2 atoms): 16 s (8×8×8 k-mesh) and 29 s (4,400 k-points) on 16 vCPUs (Intel Xeon).", "VASP, BEEF-vdW single point with its error ensemble (32 atoms, 32 k-points): 2.8 min on 32 vCPUs (AMD EPYC).", "Together these used 1.8 vCPU-hours."]}}